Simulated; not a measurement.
{"formula": "Sc2MgZn16", "space_group": "R3m", "property": "Bader charges", "method": {"name": "r²SCAN, with Bader's analysis of the density", "program": "our DFT code", "known_error": "In our tests on over 100 crystals, our DFT code's and VASP's mean charges of an element differed by 0.01 e in the median, and by about 0.3 e at most, in perchlorates, where our DFT code's match a calculation with all the electrons."}, "notes": ["Sites are numbered by element in the order of the structure's list, and are given only where an element's atoms differ by 0.05 e or more.", "A Bader charge is not an oxidation state: in a salt it's usually smaller, and in an alloy it also counts how the atoms share the space.", "Our own script averages the atoms' charges, and gives any maximum of the density on a bond between two like atoms of a non-metal or metalloid to those atoms.", "Electrons between the atoms, as in an electride, count as an atom's unless the density has a maximum there."], "values": {"mean_charges_e": {"Sc": 1.52, "Mg": 1.54, "Zn": -0.29}, "charges_of_unlike_sites_e": {"Zn1": -0.38, "Zn2": -0.36, "Zn3": -0.32, "Zn4": -0.21, "Zn5": -0.26}, "mean_basin_volumes_Å3": {"Sc": 13.0, "Mg": 6.0, "Zn": 16.0}}, "structure": {"cell": {"a": 8.792, "c": 12.922}, "sites": [["Sc", "3a", 0, 0, 0], ["Sc", "3a", 0, 0, 0.3225], ["Mg", "3a", 0, 0, 0.5686], ["Zn", "3a", 0, 0, 0.7764], ["Zn", "9b", 0.1615, 0.8385, 0.1464], ["Zn", "9b", 0.1684, 0.8316, 0.4946], ["Zn", "9b", 0.1732, 0.8268, 0.842], ["Zn", "18c", 0.0002, 0.3039, 0.6615]], "relaxed_in": "r²SCAN", "starting_structure": "a calculated one from the Alexandria database"}, "ground_state": {"method": "r²SCAN", "program": "our DFT code", "energy_above_hull_meV_per_atom": 14, "magnetic_order": "none"}, "run_times": {"this_property": ["Our DFT code, r²SCAN single point with Bader charges (19 atoms, 400 k-points): 40 s on 16 vCPUs (Intel Xeon)."]}}